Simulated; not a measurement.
{"formula": "K3SbS4", "space_group": "Cmc2_1", "property": "the optical frequencies, with the atoms that move in each", "method": {"name": "lattice dynamics at Γ, starting from the crystal as relaxed in BEEF-vdW", "program": "VASP 6.6.1", "run_in": "BEEF-vdW", "as_run": ["VASP calculated the vibrations at Γ from displacements in BEEF-vdW, for the relaxed crystal."], "in_general": "The harmonic frequencies at the zone centre of the primitive cell are calculated in the ground state's own method and magnetic order, for a metal or an insulator. They leave out the longitudinal shift, anharmonicity and the rest of the zone, so they can't show that a crystal is stable. Against 15 or more crystals' measurements, r²SCAN's and HSE06's highest frequency was typically 2 or 3% off, more if soft. Our DFT code gives the force constants, or VASP the forces on displaced atoms, from which our own scripts take them. The scripts impose the crystal's symmetry and the acoustic sum rule, and find the modes."}, "notes": ["VASP calculated the vibrations at Γ from displacements in BEEF-vdW, for the relaxed crystal."], "caution": "Some of these results are doubtful; see the notes after them.", "values": {"lowest_optical_vibration_at_Γ_in_cm⁻¹": -9, "highest_vibration_at_Γ_without_the_longitudinal_shift_in_cm⁻¹": 358}, "structure": {"cell": {"a": 10.981, "b": 11.575, "c": 7.869}, "sites": [["K", "4a", 0, 0.1958, 0], ["K", "8b", 0.2192, 0.4648, 0.0043], ["Sb", "4a", 0, 0.256, 0.5006], ["S", "4a", 0, 0.0728, 0.363], ["S", "4a", 0, 0.4056, 0.2928], ["S", "8b", 0.1761, 0.2728, 0.6732]], "relaxed_in": "BEEF-vdW", "starting_structure": "a measured one from the Crystallography Open Database"}, "notes_on_the_results": {"notes": ["Optical vibrations at Γ in cm⁻¹, each with the element that has the largest share of its kinetic energy: 9i (75% K), 49 (80% K), 50 (85% K), 51 (50% K), 54 (45% Sb), 55 (41% Sb), 58 (55% K), 77 (78% K), 78 (77% K), 84 (56% K), 84 (58% K), 94 (53% K), 97 (84% K), 105 (89% K), 108 (65% S), 109 (65% K), 110 (83% S), 115 (56% K), 124 (75% K), 125 (51% K), 128 (78% K), 128 (52% K), 130 (66% K), 130 (81% K), 133 (51% K), 135 (74% K), 141 (49% K), 163 (96% S), 165 (93% S), 169 (94% S), 169 (99% S), 179 (76% S), 181 (80% S), 181 (78% S), 185 (85% S), 187 (80% S), 188 (82% S), 335 (99% S), 335 (99% S), 342 (76% S), 346 (77% S), 349 (76% S), 351 (73% S), 354 (73% S), 358 (72% S). In a polar crystal these are the transverse frequencies.", "The lowest frequency is too near zero to tell whether the crystal would distort, since for such a vibration a real one under 21 cm⁻¹ can't be told from an imaginary one.", "By site, the lowest vibration's kinetic energy is 55% K1, 21% K2 and 20% S3.", "With an imaginary vibration, no element's frequency in step with its copies is given, nor the root mean square of all."], "on_the_method": {"caveats": ["The lowest frequency is too near zero to tell whether the crystal would distort, since for such a vibration a real one under 21 cm⁻¹ can't be told from an imaginary one."]}}, "run_times": {"this_calculation": ["VASP, BEEF-vdW forces in one displaced cell for Γ phonons, 28 runs (16 atoms, 32 k-points): 4.1 to 13 min each on 16 vCPUs, summing to 3.1 h."]}}